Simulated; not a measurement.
{"series": "Co(PF3)* → Co* + PF3*, on the clean faces of conductors", "what_changes": "the face", "about": "These values are gathered from the members' own records, and the series may have further members that aren't given here. A pair of members is compared in the methods that have both. The methods disagree on it if two put it in opposite orders, each by more than any stated margin, and it's otherwise too close to tell if one is within that margin. Signs are counted likewise. A percentage is null where the mean size is within the margin. Agreement between methods doesn't show that they're right.", "quantities": [{"quantity": "the reaction's energy, in eV", "methods_and_checks": ["Plane-wave PAW DFT. rev-vdW-DF2 made the structures and vibrations, from starts that learned potentials proposed, and r²SCAN+rVV10, optB88-vdW and RPBE are single points on those structures. optB88-vdW is close kin to rev-vdW-DF2, so their agreement shows little, and RPBE has no dispersion, so it binds large fragments too weakly. A star marks what is adsorbed. Each fragment is alone in its cell on a clean face, where a film that grows is crowded and rough. Energies are electronic, with no zero-point energy unless they say so. Against 9 binding energies of H, O and small molecules on Ru, Rh and Ir, derived from measurements, the mean absolute error was 0.33 eV (29% of the mean size) in rev-vdW-DF2, 0.49 (43%) in r²SCAN+rVV10, 0.33 (29%) in optB88-vdW and 0.29 (25%) in RPBE. In rev-vdW-DF2, all of them were too strong. RPBE's error is mostly that of NH₃ and two alkanes, which it binds too weakly or not at all. In rev-vdW-DF2, 7 differences between them of over 0.2 eV (0.61 on average) were 25% off, and 100% had the right sign. So rev-vdW-DF2 missed our pass mark (0.2 eV and 25%, with differences under 50% off and 85% right in sign). Trends between faces are barely tested. No measured case had a halogen, a precursor or a large ligand, or was on Mo or a compound. In all 26 whole reactions that were checked against tabulated enthalpies (of metal halides, carbonyls and RuO₄), all four methods put the way from the gaseous precursor to the film too far uphill, by a mean 1.6 to 1.9 eV a molecule (47% to 57% of the mean size). Their spread doesn't show this error, and how it's shared among the steps is unknown."], "members": [{"member": "Co(0001)", "note": "Co(PF3)* has a ligand that touches its Co only by another atom than the usual P, which is 3.18 Å away. Co(PF3)* is 0.36 eV higher in rev-vdW-DF2 in the lowest pose found with no bond past the usual limit.", "rev-vdW-DF2": -0.09, "r²SCAN+rVV10": -0.09, "optB88-vdW": -0.09, "RPBE": -0.2}, {"member": "CoAl(110)", "note": "Co(PF3)* has a moment, but r²SCAN+rVV10 would make the whole slab a magnet. So that method ran without spin, and its energy includes rev-vdW-DF2's change with spin, of -0.38 eV. Co* has a moment, but r²SCAN+rVV10 would make the whole slab a magnet. So that method ran without spin, and its energy includes rev-vdW-DF2's change with spin, of -0.68 eV. Co* has a moment in RPBE that differs from rev-vdW-DF2's by over 2 μB, so that energy may include the slab's own magnetism. Co* had the program's warning on its electronic state: unconfirmed state.", "RPBE": -0.8}, {"member": "CoSi(100)", "note": "Co(PF3)* has a moment, but r²SCAN+rVV10 would make the whole slab a magnet. So that method ran without spin, and its energy includes rev-vdW-DF2's change with spin, of -0.07 eV. Co* has a moment, but r²SCAN+rVV10 would make the whole slab a magnet. So that method ran without spin, and its energy includes rev-vdW-DF2's change with spin, of -0.08 eV.", "rev-vdW-DF2": 0.03, "r²SCAN+rVV10": 0.13, "optB88-vdW": 0.01, "RPBE": -0.07}, {"member": "CoSi₂(110)", "rev-vdW-DF2": -0.19, "r²SCAN+rVV10": -0.12, "optB88-vdW": -0.24, "RPBE": -0.26}, {"member": "CoSi₂(111)", "rev-vdW-DF2": 0.54, "r²SCAN+rVV10": 0.17, "optB88-vdW": 0.59}]}, {"quantity": "the barrier, as the rise from the reactants to the highest of them, the top and the products, in eV", "methods_and_checks": ["Plane-wave PAW DFT. rev-vdW-DF2 made the structures and vibrations, from starts that learned potentials proposed, and r²SCAN+rVV10, optB88-vdW and RPBE are single points on those structures. optB88-vdW is close kin to rev-vdW-DF2, so their agreement shows little, and RPBE has no dispersion, so it binds large fragments too weakly. A star marks what is adsorbed. Each fragment is alone in its cell on a clean face, where a film that grows is crowded and rough. Energies are electronic, with no zero-point energy unless they say so. Against 15 barriers of small molecules on Ru, Rh, Ir and NiAl, derived from measurements (three are those of functionals that match molecular beams, one of them RPBE), the mean absolute error was 0.41 eV (46% of the mean size) in rev-vdW-DF2, 0.50 (55%) in r²SCAN+rVV10, 0.35 (39%) in optB88-vdW and 0.16 (18%) in RPBE. On average rev-vdW-DF2 put the 7 from the gas 0.56 eV (77%) too low, the 5 splittings on the surface 0.29 eV (31%) too low and the 3 recombinations 0.28 eV (22%) too high. In rev-vdW-DF2, 29 differences between them of over 0.2 eV (0.87 on average) were 58% off, and 86% had the right sign. So rev-vdW-DF2 missed our pass mark (0.2 eV and 25%, with differences under 50% off and 85% right in sign). RPBE met it. Trends between faces are barely tested. No measured case had a halogen, a precursor or a large ligand, or was on Mo or a silicide. In all 26 whole reactions that were checked against tabulated enthalpies (of metal halides, carbonyls and RuO₄), all four methods put the way from the gaseous precursor to the film too far uphill, by a mean 1.6 to 1.9 eV a molecule (47% to 57% of the mean size). Their spread doesn't show this error, and how it's shared among the steps is unknown."]}]}